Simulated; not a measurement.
{"formula": "NaPb2MnBr8", "space_group": "P2/m", "property": "relaxed structure and formation energy", "method": {"name": "r²SCAN+U+rVV10 (U = 1.7 eV on Mn)", "program": "dft", "known_error": "On oxides and halides with a U in our tests, it missed measured formation enthalpies by 0.03 eV per atom and volumes by 2% on average. Its competing phases and elements may have used any of our builds. Put on one zero, their energies agreed within 0.13 meV per atom in nine of ten, but about one magnetic run in fifty ended in another state."}, "notes": ["A learned potential took the relaxation's first steps, and DFT finished it. No distortion of lower symmetry was looked for, except any that an order of spins or orbitals brings, so the crystal may be unstable against one.", "The values with spin–orbit coupling rest on a further run, with no atom moved and the spins started along c. All the others leave it out. In our tests on four compounds of Pb, formation energies lay 0.12 eV per atom below measured enthalpies on average without the coupling, and 0.03 below with it.", "The hull is built from a list of measured and predicted phases of these elements, in the same method. Most of those were relaxed by a learned potential and then loosely by DFT, which in a few left the potential's cell as it was.", "The energies of the metals with a U, and of O₂, F₂ and Cl₂, each have a shift that is fitted to measured formation enthalpies.", "The states at the Fermi level are averaged over about 0.1 eV.", "A label such as Br1 counts that element's sites, in the structure's order.", "The formation energy is relative to bcc Na, fcc Pb, Mn's fitted energy and solid Br₂.", "Our list of phases has no other structure of this formula, so none was compared.", "r²SCAN+U+rVV10 can choose the wrong magnetic order, or give one to a crystal that really has none."], "caution": "Some of these results are doubtful; see the notes after them.", "structure": {"cell": {"a": 6.479, "b": 8.562, "c": 6.829, "beta": 91.44}, "sites": [["Na", "1a", 0, 0, 0], ["Pb", "2l", 0.5, 0.2544, 0.5], ["Mn", "1b", 0, 0.5, 0], ["Br", "2m", 0.2537, 0, 0.6573], ["Br", "2n", 0.2284, 0.5, 0.6786], ["Br", "4o", 0.2323, 0.2749, 0.1442]], "relaxed_in": "r²SCAN+U+rVV10 (U = 1.7 eV on Mn)", "before_relaxation": {"source": "a calculated one from the Alexandria database", "space_group": "P2/m", "cell": {"a": 6.607, "b": 8.663, "c": 7.105, "beta": 92.15}, "sites": [["Na", "1a", 0, 0, 0], ["Pb", "2l", 0.5, 0.2601, 0.5], ["Mn", "1b", 0, 0.5, 0], ["Br", "2m", 0.2761, 0, 0.678], ["Br", "2n", 0.2318, 0.5, 0.6769], ["Br", "4o", 0.2194, 0.2922, 0.1381]]}}, "values": {"formation_energy_eV_per_atom": -1.067, "energy_above_hull_meV_per_atom": 76, "band_gap_eV": 0.0, "states_at_fermi_level_per_eV_per_atom": 0.3, "unenhanced_sommerfeld_coefficient_mJ_per_K2_per_mol_of_atoms": 0.72, "density_g_per_cm3": 4.96, "volume_Å3_per_atom": 31.56, "magnetic_order": "ferromagnetic", "kind_of_order_is_decided_in_this_method": false, "net_moment_μB_per_formula_unit": 4.1, "formation_energy_with_spin_orbit_eV_per_atom": -1.021, "band_gap_with_spin_orbit_eV": 0.0, "states_at_fermi_level_with_spin_orbit_per_eV_per_atom": 0.31, "dimensions_of_bonding": 3, "is_polar": false, "nearest_neighbours_Å": {"Mn–Br": 2.62, "Na–Br": 2.89, "Pb–Br": 2.92}, "neighbours": {"Na": "6 Br (2 at 2.89 and 4 at 2.95 Å) [NaBr₆ octahedron, angles 74 to 106°]", "Pb": "6 Br (2 at 2.92, 2 at 2.95 and 2 at 3.02 Å) [PbBr₆ octahedron, angles 84 to 93°]", "Mn": "6 Br (4 at 2.62 and 2 at 2.68 Å) [MnBr₆ octahedron, angles 85 to 95°]", "Br1": "1 Na at 2.89 Å and 2 Pb at 2.92 Å", "Br2": "1 Mn at 2.68 Å and 2 Pb at 3.02 Å", "Br3": "1 Mn at 2.62 Å, 1 Na at 2.95 Å and 1 Pb at 2.95 Å"}, "lowest_mixture_of_other_formulas": [{"formula": "PbBr2", "space_group": "Pnma", "share_of_atoms": 0.5, "formation_energy_eV_per_atom": -1.055, "structure_is_from": "the Materials Project"}, {"formula": "MnBr2", "space_group": "P-3m1", "share_of_atoms": 0.25, "formation_energy_eV_per_atom": -1.259, "structure_is_from": "the Materials Project"}, {"formula": "NaBr", "space_group": "Fm-3m", "share_of_atoms": 0.167, "formation_energy_eV_per_atom": -1.8, "structure_is_from": "the Materials Project"}, {"formula": "Br2", "share_of_atoms": 0.083}], "energy_above_that_mixture_meV_per_atom": 76}, "notes_on_the_results": {"notes": ["Through its 6 Br, Na shares edges with 2 Mn, and corners with 8 Pb. Through its 6 Br, Pb shares edges with 2 Pb, and corners with 4 Na and 4 Mn. Through its 6 Br, Mn shares edges with 2 Na, and corners with 8 Pb.", "The magnetic order is undecided, since the lowest states are too close to rank with confidence.", "Occupations of the d shells' natural orbitals, out of 1 for each spin, with U = 1.7 eV on Mn: Mn, majority 1.00 × 3, 0.96, 0.94 and minority 0.13, 0.11, 0.03 × 3.", "The electrons with a U may settle in several states, and this is the lowest that a search found in this cell.", "Its Fermi level lies about 0.5 eV below a gap of about 2.9 eV, with 1 hole between them for every 12 atoms.", "The crystal comes out as a metal with its U, which suits insulators: a U favours moments, and an order of charges or orbitals that would open a gap can be missed."]}, "run_times": {"relaxation_and_ground_state": ["The learned potential PET-OMat, first guess at the structure, which DFT may not use (12 atoms): 9 s on 4 vCPUs (Intel Xeon).", "r²SCAN+U+rVV10 single point, 4 runs (12 atoms, spin-polarised): from 12 s (16 k-points, light settings) to 20 s (24 k-points) on 4 vCPUs (Intel Xeon), summing to 61 s.", "r²SCAN+U+rVV10 single point, 23 runs (spin-polarised): from 7 s (12 atoms, 60 k-points, light settings) to 53 s (24 atoms, 120 k-points) on 16 vCPUs, summing to 7.0 min.", "r²SCAN+U+rVV10 search for the lowest filling of the orbitals, 2 runs (12 atoms, 8 k-points, spin-polarised, light settings): 22 to 28 s each on 4 vCPUs (Intel Xeon).", "r²SCAN+U+rVV10 relaxation, 3 runs (spin-polarised): from 42 s (24 atoms, 24 k-points, 12 steps) to 89 s (24 atoms, 48 k-points, 7 steps) on 16 vCPUs (Intel Xeon), summing to 2.9 min.", "r²SCAN+U+rVV10 single point with band energies, 3 runs (12 atoms, 240 k-points, spin-polarised): from 23 s (bands at 30 k-points) to 32 s (bands at 204 k-points) on 16 vCPUs (Intel Xeon), summing to 80 s.", "r²SCAN+U+rVV10 single point with density of states (12 atoms, 60 k-points, 480-point k-mesh for the density of states, spin-polarised): 31 s on 16 vCPUs (Intel Xeon).", "r²SCAN+U+rVV10+SOC single point with density of states (12 atoms, 60 k-points, 480-point k-mesh for the density of states): 1.8 min on 16 vCPUs (Intel Xeon).", "Together these used 3.7 vCPU-hours."]}}